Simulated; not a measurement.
{"step": "cyclo[CH(SiH)CHCHCHCH]* → cyclo[CH(Si)CHCHCHCH]* + H*", "face": "δ-Ni₂Si(100)", "about": "Part of a network of reactions for the thermal atomic layer deposition of Ni2Si on itself. The slab was cut from the crystal at rev-vdW-DF2's lattice (a = 5.016, b = 3.715, c = 7.040 Å), and is 6.9 Å thick, with its lowest 44% of atoms held and Ni outermost. In rev-vdW-DF2 it had the lowest surface energy, by only 1 to 3%, of 57 endings of 9 low-index faces that aren't polar, each in its smallest cell, at chemical potentials midway between those of the film's equilibria with its two neighbouring solids. In rev-vdW-DF2's tests of this slab with Cl, CO and an adatom, a finer k-mesh than the energies' moved an energy of adsorption by up to 0.007 eV (0.5%), a wider cell (where the site was the same) by 0.009 eV (0.7%), and more held layers by 0.07 eV (5.0%), where the percentages are of those energies' mean size. The film is taken to be this form of the crystal, though it may grow in another, or be amorphous.", "method": "Plane-wave PAW DFT in our DFT code. rev-vdW-DF2 made the structures and vibrations, from starts that learned potentials proposed, and r²SCAN+rVV10, optB88-vdW and RPBE are single points on those structures. optB88-vdW is close kin to rev-vdW-DF2, so their agreement shows little, and RPBE has no dispersion, so it binds large fragments too weakly. A star marks what is adsorbed. Each fragment is alone in its cell on a clean face, where a film that grows is crowded and rough. Energies are electronic, with no zero-point energy unless they say so. The slab is Ni48Si24, with its lowest 32 atoms held, in a cell of 1.05 nm² by 22.5 Å, with a dipole correction. Its k-mesh is 2×2 shifted for structures and 3×3 for energies, which are extrapolated from a Gaussian smearing of 0.2 eV. Each energy had a search for lower electronic states. rev-vdW-DF2's also tested for a magnet, and the other methods have spin only where it found one. Wavenumbers are with the slab held still, so by the reduced mass the stretch of a bond to one of its atoms is too low, by up to about half where that atom is much the lighter. Reactants and products are each at their lowest found, and apart, from runs that aren't among those timed here. Atoms count as bonded within 1.22 times the sum of their covalent radii plus 0.1 Å, and hollows of different stacking aren't told apart.", "search": "The learned potential PET-MAD began 18 scans and 40 guesses with the bonds half made, and refined the lowest, which it also tried at 24 other places. Another learned potential climbed from 32 copies of the lowest tops. DFT tried 1 of the lowest paths, and a lower one may exist. Moves between sites and conformers are taken to be faster than the step. One calculator jumped between all these structures, which is the likely cause of any warning on its trajectory's energy.", "known_errors": ["Against 15 barriers of small molecules on Ru, Rh, Ir and NiAl, derived from measurements (three are those of functionals that match molecular beams, one of them RPBE), the mean absolute error was 0.41 eV (46% of the mean size) in rev-vdW-DF2, 0.50 (55%) in r²SCAN+rVV10, 0.35 (39%) in optB88-vdW and 0.16 (18%) in RPBE. On average rev-vdW-DF2 put the 7 from the gas 0.56 eV (77%) too low, the 5 splittings on the surface 0.29 eV (31%) too low and the 3 recombinations 0.28 eV (22%) too high. In rev-vdW-DF2, 29 differences between them of over 0.2 eV (0.87 on average) were 58% off, and 86% had the right sign. So rev-vdW-DF2 missed our pass mark (0.2 eV and 25%, with differences under 50% off and 85% right in sign). RPBE met it. Trends between faces are barely tested. No measured case had a halogen, a precursor or a large ligand, or was on Mo or a silicide.", "A random 162 steps were searched again on PET-MAD alone, about three times as hard and from another seed. In rev-vdW-DF2 its top was over 0.1 eV lower (about 14% of a typical barrier) in 24, and that much higher in 11. Only 10 of the lower ones were converged saddles that lead to the products, and those were at most 0.5 eV lower.", "As a test of the program alone, VASP made r²SCAN+rVV10 single points on the same structures for 1099 steps of smaller fragments without spin. Its barriers differed from our DFT code's by a mean 0.004 eV (0.6% of their mean size), and by at most 0.03."], "outcome": "The top is a saddle that was converged on DFT's forces, with a negative curvature along its mode. DFT relaxations from its two sides gave the structures before and after it. Those could stop at 0.05 eV/Å, so either may be a shelf and no true minimum.", "top_above_the_reactants_eV": {"rev-vdW-DF2": 0.05, "r²SCAN+rVV10": 0.07, "optB88-vdW": 0.06, "RPBE": 0.04, "range": "0.03 eV, of values near zero (0.02 eV without RPBE)"}, "reaction_energy_eV": {"rev-vdW-DF2": -0.16, "r²SCAN+rVV10": -0.19, "optB88-vdW": -0.14, "RPBE": -0.19, "range": "0.05 eV, 29% of their mean size (0.05 eV without RPBE)", "signs": "agree"}, "rates": {"about": "By transition-state theory, at kT/h over the highest in free energy of the top and the two sides, with no tunnelling, diffusion or count of equivalent paths. Where two fragments meet, a constant is per site, and is to be multiplied by both coverages. The adsorbate's atoms vibrate harmonically on a rigid slab, with imaginary modes and those under 50 cm⁻¹ raised to that, which understates the entropy of what is loosely bound.", "°C": [200, 300, 400], "forward": {"rev-vdW-DF2_zero_point_change_to_the_top_eV": -0.05, "rev-vdW-DF2_prefactor_over_the_top_at_300_°C_per_s": "1.3e+13", "log10_rate_constant_per_s": {"rev-vdW-DF2": [13.0, 13.1, 13.1], "r²SCAN+rVV10": [12.8, 12.9, 13.0], "optB88-vdW": [12.9, 13.0, 13.1], "RPBE": [13.0, 13.1, 13.1], "range": [0.2, 0.2, 0.1], "range_without_RPBE": [0.2, 0.2, 0.1]}}, "backward": {"rev-vdW-DF2_zero_point_change_to_the_top_eV": -0.03, "rev-vdW-DF2_prefactor_over_the_top_at_300_°C_per_s": "9.9e+12", "log10_rate_constant_per_s": {"rev-vdW-DF2": [11.0, 11.4, 11.7], "r²SCAN+rVV10": [10.5, 11.0, 11.3], "optB88-vdW": [11.1, 11.5, 11.7], "RPBE": [10.7, 11.1, 11.5], "range": [0.6, 0.5, 0.4], "range_without_RPBE": [0.6, 0.5, 0.4]}}}, "in_rev-vdW-DF2": {"apart": {"cyclo[CH(SiH)CHCHCHCH]*": "Si to 3 Ni and 3 Si; H to 1 Ni; C to 1 Ni (×4)", "H*": "H to 2 Ni", "cyclo[CH(Si)CHCHCHCH]*": "Si to 3 Ni and 3 Si; C to 1 Ni (×4)"}, "along_the_path": {"before": {"eV_against_the_top_on_the_structures_mesh": -0.05, "parting_Si1–H2_Å": 1.77, "bonded": "Si to 3 Ni and 3 Si; H to 1 Ni; C to 1 Ni (×4)"}, "top": {"eV_against_the_top_on_the_structures_mesh": 0.0, "parting_Si1–H2_Å": 2.21, "bonded": "Si to 3 Ni and 3 Si; H to 1 Ni; C to 1 Ni (×4)"}, "after": {"eV_against_the_top_on_the_structures_mesh": -0.23, "parting_Si1–H2_Å": 3.01, "bonded": "Si to 4 Ni and 3 Si; H to 2 Ni; C to 1 Ni (×4)"}}, "at_the_top": {"bonds_to_the_slab_Å": {"Si1–Ni(s)": [2.27, 2.29, 2.41], "Si1–Si(s)": [2.58, 2.6, 2.77], "H2–Ni(s)": [1.52], "C5–Ni(s)": [2.1], "C7–Ni(s)": [2.11], "C9–Ni(s)": [2.11], "C11–Ni(s)": [2.11]}, "own_bonds_Å": {"Si1–C3": 1.96, "C3–C5": 1.52, "C5–C7": 1.41, "C7–C9": 1.48, "C3–C11": 1.52, "C9–C11": 1.41}, "bader_charge_e": 0.02, "bader_charges_e": {"Si1": 0.97, "C3": -0.56, "C5": -0.13, "C7": -0.11, "C9": -0.11, "C11": -0.13}, "work_function_eV": {"clean": 4.95, "with_it": 4.23}, "d_band_centre_of_the_bonded_atoms_when_clean_eV": -1.52, "largest_move_of_a_slab_atom_Å": 0.43, "wavenumbers_cm-1": "399i 134 142 190 221 237 304 325 344 370 420 555 649 728 733 747 755 843 876 893 953 954 1031 1043 1049 1165 1229 1299 1331 1389 1750 2894 3074 3078 3089 3099", "structure_Å": "Si1 0.00 0.00 0.48; H2 0.13 -2.09 1.18; C3 0.97 0.97 1.87; H4 0.58 0.57 2.83; C5 2.48 0.83 1.85; H6 2.95 -0.08 2.25; C7 3.07 2.11 1.92; H8 4.06 2.32 2.34; C9 2.00 3.13 1.92; H10 2.16 4.13 2.34; C11 0.75 2.48 1.85; H12 -0.18 2.90 2.25; Ni(s) -0.03 -0.19 -1.93; Si(s) -1.71 -1.83 -0.72; Si(s) -0.58 2.20 -0.73; Si(s) 2.25 -0.51 -0.72; Ni(s) -2.03 0.41 -0.49; Ni(s) 0.58 -2.07 -0.26; Ni(s) 3.59 1.19 0.10; Ni(s) 1.05 3.60 0.10"}}, "run_times": ["a search for a fragment's poses with the learned potential PET-MAD (84 atoms): 677 s on 16 vCPUs (AMD EPYC).", "a search for a step's saddles with the learned potential PET-MAD (84 atoms): 540 s on 16 vCPUs (AMD EPYC).", "rev-vdW-DF2 search for a saddle and its ends in our DFT code, with the learned potential PET-MAD choosing the steps (84 atoms): 246 s on 16 vCPUs (AMD EPYC).", "rev-vdW-DF2 relaxation of a slab in our DFT code (72 atoms): 23 s on 16 vCPUs (AMD EPYC).", "rev-vdW-DF2 single point on a slab in our DFT code, with a search for lower electronic states, 3 runs (72 to 84 atoms): 21 to 221 s each on 16 vCPUs (AMD EPYC).", "r²SCAN+rVV10 single point on a slab in our DFT code, with a search for lower electronic states, 2 runs (72 to 84 atoms): 89 to 131 s each on 16 vCPUs (AMD EPYC).", "optB88-vdW single point on a slab in our DFT code, with a search for lower electronic states, 2 runs (72 to 84 atoms): 32 to 73 s each on 16 vCPUs (AMD EPYC).", "RPBE single point on a slab in our DFT code, with a search for lower electronic states, 2 runs (72 to 84 atoms): 26 to 36 s each on 16 vCPUs (AMD EPYC).", "searches for saddles and their ends with a learned potential, and not DFT (84 atoms): 32 s on one shared H100.", "rev-vdW-DF2 force constants of an adsorbate by finite differences in our DFT code, 2 runs (84 atoms): 398 to 419 s each on 16 vCPUs (AMD EPYC)."]}